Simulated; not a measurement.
{"formula": "Cs2Rb(CO3)2", "space_group": "C2/m", "property": "magnetic ground state among collinear orders", "method": {"name": "r²SCAN", "program": "dft", "known_error": "On oxides and halides that come out as metals without a U in our tests, it told rightly whether a magnet has a net moment or is an antiferromagnet in 25 of 44, and gave moments to 32 of 38 that have no magnetic order. Its competing phases and elements may have used any of our builds. Put on one zero, their energies agreed within 0.13 meV per atom in nine of ten, but about one magnetic run in fifty ended in another state."}, "notes": ["The moments are spins alone, and a site's is that within a sphere whose radius is about 0.4 of its atom's shortest bond.", "A label such as O1 counts that element's sites, in the structure's order.", "r²SCAN can give a metal moments that are too large, or that the real one lacks, and can choose the wrong order."], "caution": "Some of these results are doubtful; see the notes after them.", "structure": {"cell": {"a": 11.024, "b": 6.023, "c": 7.608, "beta": 122.73}, "sites": [["Cs", "4i", 0.2097, 0, 0.684], ["Rb", "2a", 0, 0, 0], ["C", "4i", 0.4406, 0, 0.2498], ["O", "4i", 0.3067, 0, 0.1852], ["O", "8j", 0.0075, 0.3159, 0.28]], "relaxed_in": "r²SCAN", "starting_structure": "a calculated one from the Alexandria database"}, "values": {"magnetic_order": "ferromagnetic", "kind_of_order_is_decided_in_this_method": false, "net_moment_μB_per_formula_unit": 1.0, "magnetisation_T": 0.055, "site_moments_μB": {"O1": 0.11, "O2": 0.1}, "spin_polarisation_at_fermi_level_percent": -100, "whole_band_gap_of_the_insulating_spin_eV": 5.52, "list_of_orders": [{"order": "parallel spins", "energy_meV_per_magnetic_atom": 0}, {"order": "no moments", "energy_meV_per_magnetic_atom": 31}]}, "ground_state": {"method": "r²SCAN", "program": "dft", "energy_above_hull_meV_per_atom": 19}, "notes_on_the_results": {"notes": ["By their coarse meshes of k-points, the list's energies can be several meV off.", "The polarisation is averaged over about 0.1 eV, and is negative since it favours the minority spin.", "The magnetic order is undecided, since a rougher run with opposed spins, which are slight within the atomic spheres, ended near or below parallel spins and wasn't followed up. The values are for the lowest of the other states.", "No state is clearly lower than this one, of those found from seven collinear starts. The list's distances and energies, per O, are from rougher runs with fewer k-points, on the structure relaxed from parallel spins. With the full k-points, and relaxed only where that promised a gain, the best other state lies 31 meV per O higher. One rougher run, whose opposed spins are slight within the atomic spheres, ended 0.8 meV per O above parallel spins, and isn't counted among the other states. So parallel spins may lead by less or not at all.", "The ground state's Fermi level lies less than 0.1 eV above a gap of about 0.7 eV, with 1 electron between them for every 11 atoms, and less than 0.1 eV below a gap of about 4.7 eV, with 1 hole between them for every 11 atoms. It is a half-metal, with its gap in the majority spin. The crystal's carriers and moments are those of holes in its anions' p bands. A functional without exact exchange spreads such holes too far, and so can a hybrid on the same symmetric structure. A real crystal would probably trap them, on single anions or in bonds between two, and not be a magnetic metal."]}}